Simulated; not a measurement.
{"formula": "Ti4BiN", "space_group": "Cmcm", "property": "plasma frequency and Fermi velocity", "method": {"name": "r²SCAN", "program": "The DFT code and BoltzTraP2 26.3.1", "known_error": "In our tests on 28 metals, its plasma frequencies missed the measured ones by 13% in the median and were mostly too high, most of all in the magnets Fe and FeSn, at 1.7 and 2.6 times the measured."}, "notes": ["BoltzTraP2 interpolated the bands from 212 irreducible k-points. The sums over the Fermi surface are at 300 K, without spin–orbit coupling. The plasma frequency is Drude's, unscreened. All electrons are taken to have one mean free path λ, which isn't calculated. Correlations that make electrons heavier are left out.", "These are the figures of the magnetic order that is given, and can change much with that order.", "The remaining notes are on the crystal's structure and ground state.", "r²SCAN can give a metal moments that are too large, or that the real one lacks, and can choose the wrong order."], "caution": "The crystal's structure or ground state is in some doubt; see the notes after the results.", "structure": {"cell": {"a": 4.055, "b": 16.241, "c": 6.06}, "sites": [["Ti", "4c", 0, 0.0043, 0.25], ["Ti", "4c", 0, 0.1901, 0.25], ["Ti", "8f", 0, 0.4125, 0.507], ["Bi", "4c", 0, 0.8171, 0.25], ["N", "4c", 0, 0.4983, 0.25]], "relaxed_in": "r²SCAN", "starting_structure": "a calculated one from the Alexandria database"}, "values": {"plasma_frequency_eV": 1.54, "rms_fermi_velocity_1e5_m_per_s": 2.06, "resistivity_times_mean_free_path_1e-16_ohm_m2": 46.4, "lowest_plasma_frequency_eV": 1.48, "highest_plasma_frequency_eV": 1.61, "resistivity_times_mean_free_path_along_best_axis_1e-16_ohm_m2": 43.1, "resistivity_times_mean_free_path_along_worst_axis_1e-16_ohm_m2": 50.9}, "ground_state": {"method": "r²SCAN", "program": "dft", "energy_above_hull_meV_per_atom": 96, "magnetic_order": "antiferromagnetic"}, "notes_on_the_results": {"notes": ["The plasma frequency is 1.61 eV along c, 1.51 along a and 1.48 along b, with a root mean square of 1.54. On their own k-mesh, these sums have 0.35 states per eV and atom at the Fermi level.", "The resistivity times λ is 43.1 × 10⁻¹⁶ Ω m² along c, 45.8 along a and 50.9 along b, with a harmonic mean of 46.4.", "The remaining notes are on the crystal's structure and ground state.", "Against the structure on which the magnetic orders were first compared, the lowest one's relaxation strains the crystal by up to 2.7% and shifts atoms by up to 0.09 Å."]}, "run_times": {"this_property": ["r²SCAN single point with band energies, 3 runs (12 atoms, 450 k-points, spin-polarised): from 34 s (bands at 80 k-points) to 70 s (bands at 320 k-points) on 16 vCPUs (AMD EPYC), summing to 2.7 min.", "BoltzTraP2, band interpolation and Boltzmann transport, 2 runs (12 atoms, 16 bands): 6 s (80 irreducible k-points) and 6 s (212 irreducible k-points) on 4 vCPUs (AMD EPYC).", "Together these used 43 vCPU-minutes."]}}